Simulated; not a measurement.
{"formula": "Tl2ZrS3", "space_group": "P2_1/m", "property": "spin–orbit splittings at the band edges", "method": {"name": "r²SCAN with spin–orbit coupling", "program": "dft", "known_error": "In our tests on 11 semiconductors with no atom heavier than tellurium, r²SCAN's split-off energies were typically 5% under the measured ones (in Carrier and Wei, arXiv:cond-mat/0403409), while its gaps are usually too narrow, and its spin splittings have had only one test against measurement (Sakano et al., arXiv:1205.3005)."}, "notes": ["The bands, and so the gap, were made self-consistent with spin–orbit coupling, with no atom moved.", "The crystal has an inversion, which with time reversal keeps every level twofold, so no band's spins are split.", "Coordinates of k are in the reciprocal axes of the conventional cell.", "The remaining notes are on the crystal's structure and ground state.", "Without spin–orbit coupling, a narrow gap in r²SCAN+rVV10 of a compound of Sb, Te, Hg or Tl can be too wide as well as too narrow."], "structure": {"cell": {"a": 7.897, "b": 3.77, "c": 10.273, "beta": 97.35}, "sites": [["Tl", "2e", 0.0628, 0.25, 0.1609], ["Tl", "2e", 0.7508, 0.25, 0.5032], ["Zr", "2e", 0.4118, 0.25, 0.8353], ["S", "2e", 0.1358, 0.25, 0.6916], ["S", "2e", 0.456, 0.25, 0.2873], ["S", "2e", 0.6896, 0.25, 0.0154]], "relaxed_in": "r²SCAN+rVV10", "starting_structure": "a measured one from the Crystallography Open Database"}, "values": {"r²SCAN_gap_without_the_coupling_eV": 1.04, "r²SCAN_gap_with_the_coupling_eV": 1.03, "valence_top_at": "zone-boundary point k = (0.5, 0, −0.5)", "conduction_bottom_at": "near k = (0.24, 0, 0.33)", "valence_spin_splitting_meV": 0, "valence_spin_splitting_coefficient_α_eV_Å": 0, "conduction_spin_splitting_meV": 0, "conduction_spin_splitting_coefficient_α_eV_Å": 0}, "ground_state": {"method": "r²SCAN+rVV10", "program": "dft", "energy_above_hull_meV_per_atom": 0, "magnetic_order": "none"}, "notes_on_the_results": {"notes": ["Without the coupling, neither edge is a threefold level that lies clear of the other bands, so no split-off energy is given."]}, "run_times": {"this_property": ["r²SCAN single point, 2 runs (12 atoms): 7 s (30 k-points) and 14 s (120 k-points) on 4 vCPUs (AMD EPYC).", "r²SCAN single point with band energies (12 atoms, 30 k-points, bands at 87 k-points): 9 s on 16 vCPUs (AMD EPYC).", "r²SCAN single point with band energies (12 atoms, 30 k-points, bands at 33 k-points): 13 s on 4 vCPUs (AMD EPYC).", "r²SCAN+SOC single point with band energies (12 atoms, 30 k-points, with a search for the band edges over many further k-points): 15 s on 16 vCPUs (AMD EPYC).", "Together these used 8.7 vCPU-minutes."]}}